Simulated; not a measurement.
{"formula": "CaScF5", "space_group": "Immm", "property": "effective masses", "method": {"name": "r²SCAN without spin–orbit coupling or phonons, as the bare bands' conductivity masses, averaged over each edge's carriers at 300 K", "program": "The DFT code and BoltzTraP2 26.3.1"}, "notes": ["A carrier's mass is the harmonic mean over directions.", "The distance to the next band is the least at one k-point, among the states within 0.1 eV of the edge.", "Values are capped at 50 mₑ. A heavier mass is only rough, and the interpolation's noise can make it far too light.", "The remaining notes are on the crystal's structure and ground state.", "The gap of a halide in r²SCAN is typically 25 to 35% too narrow, by our tests."], "caution": "Some of these results are doubtful; see the notes after them.", "values": {"electron_mass_mₑ": 3.7, "electron_masses_by_direction_mₑ": {"along a": 1.3, "along b": 50, "along c": "over 50"}, "electron_density_of_states_mass_mₑ": 12, "effective_density_of_conduction_states_at_300_K_per_cm3": 1.1e+21, "conduction_bottom_at": "Γ", "distance_to_the_next_conduction_band_eV": 0.16, "hole_mass_mₑ": 6.4, "hole_masses_by_direction_mₑ": {"along c": 5.0, "along b": 5.2, "along a": 14}, "hole_density_of_states_mass_mₑ": 6.7, "effective_density_of_valence_states_at_300_K_per_cm3": 4.3e+20, "valence_top_at": "Γ", "distance_to_the_next_valence_band_eV": 0.08}, "structure": {"cell": {"a": 3.984, "b": 6.712, "c": 8.342}, "sites": [["Ca", "2a", 0, 0, 0], ["Sc", "2c", 0.5, 0.5, 0], ["F", "2d", 0.5, 0, 0.5], ["F", "4h", 0, 0.3028, 0.5], ["F", "4i", 0, 0, 0.2619]], "relaxed_in": "r²SCAN", "starting_structure": "a calculated one from the Alexandria database"}, "ground_state": {"method": "r²SCAN", "program": "dft", "energy_above_hull_meV_per_atom": 56, "magnetic_order": "none"}, "notes_on_the_results": {"notes": ["Electrons, whose edge lies at Γ: 1.27 mₑ along a, 49.7 along b and 8200 along c, with a harmonic mean of 3.71. Their density-of-states mass, with all bands and valleys, is 12.3 mₑ. At the edge's own wavevector, the next band lies 0.24 eV higher. Among the states within 0.1 eV of the edge, that vertical distance falls to about 0.16 eV."], "on_the_method": {"known_error": "We have no test on bands as narrow as its electrons' and holes', whose masses depend strongly on the functional, and whose real carriers often hop as small polarons."}}, "run_times": {"this_property": ["r²SCAN single point with band energies, 4 runs (7 atoms, 96 k-points): from 5 s (bands at 1 k-point) to 13 s (bands at 272 k-points) on 4 vCPUs (AMD EPYC), summing to 36 s.", "r²SCAN single point with band energies, 2 runs (7 atoms, 96 k-points, bands at 320 k-points): 6 to 9 s each on 16 vCPUs (AMD EPYC).", "BoltzTraP2, band interpolation and Boltzmann transport (7 atoms, 8 bands, 553 irreducible k-points): 11 s on 4 vCPUs (Intel Xeon).", "Together these used 7.1 vCPU-minutes."]}}